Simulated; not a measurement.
{"formula": "U2Fe12P7", "space_group": "P-6", "property": "Bader charges", "method": {"name": "r²SCAN, with Bader's analysis of the density", "program": "our DFT code", "known_error": "In our tests on over 100 crystals, our DFT code's and VASP's mean charges of an element differed by 0.01 e in the median, and by about 0.3 e at most, in perchlorates, where our DFT code's match a calculation with all the electrons."}, "notes": ["Sites are numbered by element in the order of the structure's list, and are given only where an element's atoms differ by 0.05 e or more.", "A Bader charge is not an oxidation state: in a salt it's usually smaller, and in an alloy it also counts how the atoms share the space.", "Our own script averages the atoms' charges, and gives any maximum of the density on a bond between two like atoms of a non-metal or metalloid to those atoms.", "Electrons between the atoms, as in an electride, count as an atom's unless the density has a maximum there.", "The values leave out spin–orbit coupling.", "The remaining notes are on the crystal's structure and ground state.", "r²SCAN puts the magnetic metals Cr, Fe and Co too low in energy beside many of their compounds, so one that has been made can seem unstable, most of all where that element is among its competing phases.", "A partly filled 5f shell has several states in r²SCAN, and a calculation can end in one that is up to 0.1 eV per atom above the lowest, with another gap and another ranking of the magnetic orders. In our tests, r²SCAN's volumes for metals with moments on uranium ran from 4% too small to 7% too large.", "DFT can miss strong correlation in the 5f bands of uranium, so the real states at the Fermi level may be quite different.", "r²SCAN can give a metal moments that are too large, or that the real one lacks, and can choose the wrong order."], "caution": "The crystal's structure or ground state is in some doubt; see the notes after the results.", "values": {"mean_charges_e": {"U": 1.55, "Fe": 0.26, "P": -0.89}, "charges_of_unlike_sites_e": {"Fe1": 0.18, "Fe2": 0.16, "Fe3": 0.11, "Fe4": 0.6, "P1": -0.83, "P2": -0.9, "P3": -0.91}, "mean_basin_volumes_Å3": {"U": 17.6, "Fe": 10.2, "P": 13.9}}, "structure": {"cell": {"a": 8.986, "c": 3.639}, "sites": [["U", "1a", 0, 0, 0], ["U", "1d", "1/3", "2/3", 0.5], ["Fe", "3j", 0.0992, 0.4, 0], ["Fe", "3j", 0.3907, 0.2077, 0], ["Fe", "3k", 0.0496, 0.7735, 0.5], ["Fe", "3k", 0.5475, 0.1131, 0.5], ["P", "1e", "2/3", "1/3", 0], ["P", "3j", 0.0732, 0.6377, 0], ["P", "3k", 0.2667, 0.0439, 0.5]], "relaxed_in": "r²SCAN", "starting_structure": "a calculated one from the Materials Project"}, "ground_state": {"method": "r²SCAN", "program": "our DFT code", "energy_above_hull_meV_per_atom": 13, "magnetic_order": "ferrimagnetic", "kind_of_order_is_decided_in_this_method": false}, "notes_on_the_results": {"notes": ["The remaining notes are on the crystal's structure and ground state.", "The ground state's moments on uranium are the spins alone, without the orbital moments that spin–orbit coupling brings. The real moments on uranium, and their order, may be quite different, and in many such metals they vanish.", "The magnetic order is undecided, since the lowest states are too close to rank with confidence."]}, "run_times": {"this_property": ["Our DFT code, r²SCAN single point with Bader charges (21 atoms, 504 k-points, spin-polarised): 9.5 min on 32 vCPUs (AMD EPYC)."]}}